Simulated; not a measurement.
{"formula": "NaYbP2S6", "space_group": "P-1", "property": "the gap and the moments in HISS, a hybrid with two range separations", "method": {"name": "a middle-range hybrid, starting from the crystal as relaxed in r²SCAN", "program": "dft", "run_in": "HISS", "in_general": "HISS has exact exchange only at middle range (Lucero et al., 2012). Spin–orbit coupling and zero-point motion are left out. Allowing for those, in our tests it usually beat HSE06 in main-group semiconductors above 1.5 eV (tetrahedral ones mostly within 0.3), copper and silver halides, and wide-gap ionic crystals, though there it stays too narrow. Narrower gaps were too wide, and transition-metal oxides' by up to 3 eV. The DFT code gives the levels and the moments, and our own scripts find the band edges among them.", "caveats": ["The ground state's runs didn't search the filling of the open d or f shell, so a state of lower energy, perhaps with a gap, may have been missed.", "The authors of HISS fitted its three parameters partly to the band gaps of a small set of solids, and this crystal may have been among them."]}, "notes": ["The DFT code calculated the crystal as relaxed in r²SCAN, with no atom moved and in its magnetic order, in HISS, which has exact exchange only at middle range, on PBE: at most 36%, where two electrons are 0.8 Å apart, and none where they meet or are far apart."], "structure": {"cell": {"a": 6.935, "b": 7.127, "c": 9.165, "alpha": 86.99, "beta": 87.95, "gamma": 88.47}, "sites": [["Na", "2i", 0.0333, 0.1053, 0.2174], ["Yb", "2i", 0.4785, 0.6182, 0.2474], ["P", "2i", 0.1501, 0.5366, 0.5281], ["P", "2i", 0.4343, 0.8907, 0.9355], ["S", "2i", 0.1497, 0.533, 0.7482], ["S", "2i", 0.2062, 0.7958, 0.0605], ["S", "2i", 0.2012, 0.7886, 0.427], ["S", "2i", 0.33, 0.3355, 0.4476], ["S", "2i", 0.3572, 0.3161, 0.0636], ["S", "2i", 0.3686, 0.0192, 0.7426]], "relaxed_in": "r²SCAN", "starting_structure": "a measured one from the Crystallography Open Database"}, "values": {"band_gap_by_HISS_in_eV": 2.0, "excess_of_the_least_direct_gap_over_the_band_gap_by_HISS_in_eV": 0.02}, "notes_on_the_results": {"notes": ["Band gap (HISS): 2.00 eV, indirect, from the zone-boundary point k = (0.5, 0.5, 0) to the zone-boundary point k = (0.5, 0, 0). Both edges belong to the minority spin. The least direct gap within one spin is 2.02 eV, at the zone-boundary point k = (0.5, 0.5, 0). Here k is in the reciprocal axes of the conventional cell.", "Band gap (r²SCAN): none, so it is a metal. The density of states at the Fermi level, averaged over about 0.1 eV, is 0.53 per eV per atom. Its spin polarisation is 77%, in favour of the minority spin. It is on the verge of being a half-metal, and isn't counted as one: the majority spin has a gap of 3.17 eV, with the Fermi level within 0.05 eV of its lower edge.", "Moments in HISS: Yb 0.99 (0.68 before) μB, with a net moment of 1.00 μB per formula unit."]}, "run_times": {"this_calculation": ["HISS single point with band energies, 2 runs (20 atoms, 32 k-points, bands at 7 k-points, spin-polarised): 16 to 21 min each on 32 vCPUs (AMD EPYC)."]}}